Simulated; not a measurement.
{"material": "amorphous SiO₂/largely crystalline HfO₂ with an oxide layer of Pa, at 3.6×10¹⁴ cations/cm²", "family": "thinner and thicker dipole layers between amorphous silica and largely crystalline hafnia", "design": {"dopant": "Pa", "codopant": null, "share": 50, "cations": 4}, "added_cations_1e14_per_cm2": {"Pa": 3.63}, "method": "Learned potentials made this structure. NEP89 quenched the two films, and PET-MAD relaxed them, and then, with every mass set to 25 u, melted the middle of the stack at 5000 K, held it at 3200 K for 4.5 ps, cooled it to 1400 K in 9 ps and then to 100 K, and relaxed it. r²SCAN at 500 eV (PAW, Γ point, dipole correction) then relaxed it for up to 12 steps, towards 0.12 eV/Å. Atoms tagged 0 stayed where the potentials put them, and those tagged 2 moved as one body. The undoped stacks' and crystalline oxides' values were calculated beforehand in the DFT code, with the same PAW files. A threshold shift is the vacuum step of a blank, which is the same stack with a layer of HfO₂, less this stack's. The blank's layer has as many cations as this one. What HSE06 adds to the blank is taken from a blank with eight. No cell was tested for whether bonds still join the silica to the hafnia.", "check_against_measurements": "At this dose the method failed its check. With La, Al and Y, mean shifts from the blank were 0.165 V off, where predicting no shift gives 0.166, though the three came out in the measured order. From the stack with no layer, which wasn't the check's zero, they were 0.05 V off. The measured values were interpolated or scaled from other doses, and the other elements and quantities are unchecked at this one. No measured shift was compared for Pa.", "limits": "There is no silicon channel, gate metal or fixed charge, and the layer was put at the interface by hand. The potentials have no explicit long-range electrostatics. PET-MAD's energies favour large dipoles more than r²SCAN's do, so it probably exaggerates differences between layers. The slab's free faces can set its gap. The melt's height is fixed by an assumed volume for each oxide, which the added thickness mostly repeats.", "note": "This is one small glass. Its step scatters from glass to glass by 0.6 to 1.2 V, depending on the layer, so only the mean of many is a prediction. A state's shares are as the DFT code divides it among the atoms, and another division would give other shares.", "zero_of_the_shifts": "The blank only adds HfO₂ to HfO₂, which should shift nothing, yet its vacuum step lies 0.21 ± 0.05 V from that of the stack with no layer, for an unknown cause. So the zero of these shifts is unsure by about that much, and those from the blank were mostly more negative than the measured ones.", "threshold_shift_of_all_cells_V": {"mean": -0.233, "standard_error": 0.067, "cells": 126, "mean_from_the_stack_with_no_layer": -0.027}, "r2SCAN": {"vacuum_step_hafnia_less_silica_eV": 0.101, "slab_gap_eV": 2.225, "highest_filled_state_shares": {"Si": 0.0, "O": 0.95, "Hf": 0.05, "Pa": 0.0}, "lowest_empty_state_shares": {"Si": 0.0, "O": 0.12, "Hf": 0.0, "Pa": 0.87}, "threshold_shift_V": -2.036, "largest_force_left_eV_per_angstrom": 0.112, "dopants": {"Pa": {"effective_coordination_number": 4.81, "oxygen_bond_angstrom": 2.141, "share_of_its_oxygens_on_Si": 0.29, "share_of_its_oxygens_on_Hf": 0.59}}, "Si_O_Si_bridges": 41, "oxygens_on_one_Si": 14, "O_O_bonds": 0}, "structure_from_the_learned_potentials": {"cell_angstrom": [10.5, 10.5, 28.0], "elements": "Si O O O O Si Si O O O Si O Si O O Si Si O Si Si O O O O O O O Si O O Si O O O O O O O Si O Si Si O O Si O Si O O O O Si O O O O Si O O O Si O O Si O O Si O O Si Si Si O Hf Hf O O O O O O O O Hf O Hf O O O O O Hf O Hf O Hf O O O O O Hf Hf O O Hf Hf O O O O O Hf Hf O O O O Hf Hf O O O O Hf Hf O O O O Hf Hf O O Hf Hf O Hf Hf O O O Hf O O Pa O O O O O Pa O Pa O O Pa O", "tags": "00000101101101110010101010110010110000110110010101101101111000011010010022122212111111222121212112212111221211122211112212211211122222211221221111111111111111", "positions_angstrom": [[2.89, 8.423, 5.698], [7.888, 6.806, 6.046], [8.286, 2.009, 7.025], [9.665, 8.575, 5.55], [4.387, 8.602, 5.123], [0.279, 3.428, 11.389], [6.776, 9.222, 8.58], [3.762, 1.73, 12.306], [5.832, 5.212, 12.058], [8.072, 8.752, 7.716], [0.771, 8.314, 10.732], [10.174, 7.227, 10.202], [1.938, 3.24, 6.765], [7.267, 0.063, 9.33], [0.158, 10.373, 16.797], [9.301, 5.847, 9.875], [1.843, 8.073, 8.239], [3.144, 2.26, 6.286], [7.154, 6.136, 12.25], [1.388, 6.0, 6.24], [6.082, 2.072, 10.466], [4.971, 0.527, 5.533], [1.474, 7.979, 12.163], [1.742, 9.541, 5.341], [8.018, 5.936, 10.855], [8.966, 5.626, 8.235], [7.854, 5.912, 13.686], [5.283, 7.785, 17.992], [0.643, 9.047, 7.698], [0.4, 2.81, 6.461], [0.55, 0.848, 9.9], [2.182, 4.626, 6.002], [4.132, 8.255, 11.596], [10.117, 4.535, 10.413], [7.006, 9.18, 5.288], [5.868, 2.868, 5.977], [1.496, 6.551, 7.772], [10.315, 5.756, 5.943], [2.997, 7.285, 12.273], [6.136, 8.277, 9.734], [8.16, 8.385, 6.122], [6.91, 0.719, 10.762], [8.143, 1.15, 11.606], [10.125, 0.452, 6.07], [8.85, 5.644, 6.611], [2.139, 1.267, 9.702], [0.329, 9.528, 6.16], [2.094, 8.184, 9.784], [4.987, 1.571, 8.037], [1.896, 3.522, 11.041], [3.04, 5.799, 11.674], [9.874, 1.693, 7.042], [0.284, 9.852, 10.478], [5.903, 10.17, 11.563], [2.157, 7.042, 5.263], [6.668, 7.709, 12.235], [5.684, 8.55, 11.286], [2.977, 1.817, 17.206], [9.495, 2.142, 15.201], [5.635, 9.435, 7.453], [4.702, 1.822, 6.444], [6.578, 3.609, 8.339], [3.113, 8.473, 7.315], [1.788, 2.068, 18.221], [5.368, 3.062, 13.764], [1.97, 3.516, 8.35], [2.548, 2.856, 9.697], [10.328, 1.296, 8.527], [8.047, 4.34, 6.147], [5.475, 2.686, 9.125], [7.188, 3.207, 6.869], [5.518, 9.542, 5.84], [3.56, 2.217, 21.049], [0.06, 0.747, 22.443], [0.231, 4.688, 18.445], [7.056, 2.216, 21.054], [5.305, 4.704, 22.819], [5.311, 7.145, 22.87], [1.434, 0.897, 19.189], [5.312, 9.954, 22.816], [4.108, 3.353, 9.763], [3.381, 7.128, 13.835], [5.341, 6.25, 18.601], [3.549, 8.492, 15.209], [8.847, 3.915, 19.038], [8.778, 2.201, 17.155], [0.057, 4.744, 20.862], [0.054, 7.468, 21.057], [0.065, 9.996, 20.858], [0.017, 5.723, 14.573], [1.812, 9.951, 22.813], [9.126, 1.456, 13.309], [3.557, 4.745, 20.864], [1.542, 7.374, 17.708], [0.058, 2.219, 21.056], [6.978, 4.677, 18.604], [1.394, 8.716, 19.045], [3.558, 7.466, 21.06], [8.806, 4.704, 22.818], [5.22, 1.145, 15.725], [7.062, 7.464, 21.051], [3.69, 4.916, 18.703], [7.241, 9.61, 15.366], [10.465, 1.878, 10.996], [1.812, 1.892, 22.866], [3.561, 0.746, 22.441], [0.522, 9.606, 15.091], [8.804, 7.148, 22.877], [1.555, 4.914, 16.756], [5.323, 9.233, 14.56], [6.984, 3.145, 17.258], [3.564, 9.99, 20.859], [7.058, 5.998, 22.446], [8.806, 3.334, 21.345], [3.823, 7.793, 17.179], [10.349, 0.012, 13.471], [10.206, 6.558, 17.689], [7.442, 5.955, 17.095], [7.057, 0.749, 22.445], [8.808, 8.584, 21.342], [2.02, 3.47, 19.126], [1.806, 4.7, 22.818], [8.812, 9.957, 22.81], [4.227, 4.164, 17.02], [4.978, 2.288, 17.36], [1.807, 8.582, 21.342], [5.282, 3.63, 19.236], [7.721, 0.369, 16.773], [5.453, 8.766, 19.246], [5.306, 1.897, 22.872], [5.307, 3.336, 21.344], [5.311, 8.582, 21.343], [1.802, 7.143, 22.872], [7.058, 9.994, 20.861], [0.053, 5.996, 22.448], [7.082, 10.128, 18.712], [10.285, 3.347, 12.927], [1.809, 3.334, 21.342], [3.555, 5.996, 22.449], [7.377, 0.564, 14.021], [8.806, 1.897, 22.872], [7.059, 4.742, 20.863], [10.383, 10.169, 18.813], [5.672, 0.974, 18.638], [2.578, 10.109, 14.654], [8.859, 6.258, 15.66], [8.993, 8.573, 15.203], [1.972, 5.974, 19.016], [2.546, 3.778, 14.031], [9.469, 4.309, 16.527], [0.392, 2.644, 17.51], [4.809, 0.952, 13.785], [8.83, 1.052, 18.84], [4.084, 4.103, 12.557], [8.776, 8.918, 19.192], [1.538, 7.973, 15.755], [0.794, 3.823, 15.182], [6.412, 8.544, 17.052]]}, "structure_after_r2SCAN": {"cell_angstrom": [10.5, 10.5, 28.0], "elements": "Si O O O O Si Si O O O Si O Si O O Si Si O Si Si O O O O O O O Si O O Si O O O O O O O Si O Si Si O O Si O Si O O O O Si O O O O Si O O O Si O O Si O O Si O O Si Si Si O Hf Hf O O O O O O O O Hf O Hf O O O O O Hf O Hf O Hf O O O O O Hf Hf O O Hf Hf O O O O O Hf Hf O O O O Hf Hf O O O O Hf Hf O O O O Hf Hf O O Hf Hf O Hf Hf O O O Hf O O Pa O O O O O Pa O Pa O O Pa O", "tags": "00000101101101110010101010110010110000110110010101101101111000011010010022122212111111222121212112212111221211122211112212211211122222211221221111111111111111", "positions_angstrom": [[2.89, 8.423, 5.698], [7.888, 6.806, 6.046], [8.286, 2.009, 7.025], [9.665, 8.575, 5.55], [4.387, 8.602, 5.123], [0.339, 3.552, 11.343], [6.776, 9.222, 8.58], [3.847, 1.92, 12.279], [5.917, 5.252, 12.082], [8.072, 8.752, 7.716], [0.79, 8.379, 10.727], [10.188, 7.306, 10.169], [1.938, 3.24, 6.765], [7.279, 0.078, 9.299], [0.36, 10.637, 16.71], [9.327, 5.92, 9.852], [1.843, 8.073, 8.239], [3.144, 2.26, 6.286], [7.208, 6.225, 12.252], [1.388, 6.0, 6.24], [6.133, 2.094, 10.456], [4.971, 0.527, 5.533], [1.502, 8.056, 12.157], [1.742, 9.541, 5.341], [8.068, 6.012, 10.857], [8.966, 5.626, 8.235], [7.95, 6.078, 13.672], [5.451, 8.08, 17.933], [0.643, 9.047, 7.698], [0.4, 2.81, 6.461], [0.567, 0.91, 9.91], [2.182, 4.626, 6.002], [4.131, 8.414, 11.551], [10.178, 4.621, 10.339], [7.006, 9.18, 5.288], [5.868, 2.868, 5.977], [1.496, 6.551, 7.772], [10.315, 5.756, 5.943], [3.042, 7.398, 12.243], [6.138, 8.299, 9.739], [8.16, 8.385, 6.122], [6.991, 0.751, 10.737], [8.256, 1.175, 11.535], [10.125, 0.452, 6.07], [8.85, 5.644, 6.611], [2.165, 1.308, 9.721], [0.329, 9.528, 6.16], [2.104, 8.224, 9.775], [4.987, 1.571, 8.037], [1.955, 3.625, 11.014], [3.121, 5.924, 11.63], [9.874, 1.693, 7.042], [0.307, 9.92, 10.488], [5.98, 10.233, 11.562], [2.157, 7.042, 5.263], [6.666, 7.775, 12.23], [5.7, 8.628, 11.282], [3.14, 2.177, 17.115], [9.643, 2.367, 15.132], [5.635, 9.435, 7.453], [4.702, 1.822, 6.444], [6.578, 3.609, 8.339], [3.113, 8.473, 7.315], [1.956, 2.396, 18.142], [5.345, 3.178, 13.805], [1.97, 3.516, 8.35], [2.581, 2.889, 9.696], [10.328, 1.296, 8.527], [8.047, 4.34, 6.147], [5.493, 2.68, 9.122], [7.188, 3.207, 6.869], [5.518, 9.542, 5.84], [3.738, 2.548, 20.974], [0.238, 1.078, 22.367], [0.394, 4.994, 18.387], [7.234, 2.548, 20.978], [5.483, 5.035, 22.744], [5.489, 7.477, 22.795], [1.62, 1.218, 19.106], [5.49, 10.285, 22.74], [4.142, 3.379, 9.741], [3.494, 7.275, 13.788], [5.524, 6.564, 18.564], [3.707, 8.657, 15.136], [9.011, 4.229, 18.948], [8.925, 2.49, 17.09], [0.235, 5.076, 20.787], [0.232, 7.799, 20.982], [0.243, 10.327, 20.783], [0.126, 5.962, 14.516], [1.99, 10.282, 22.738], [9.204, 1.659, 13.254], [3.735, 5.077, 20.788], [1.7, 7.681, 17.644], [0.236, 2.551, 20.981], [7.13, 4.968, 18.537], [1.558, 9.028, 18.961], [3.736, 7.797, 20.984], [8.984, 5.036, 22.742], [5.326, 1.269, 15.721], [7.24, 7.795, 20.975], [3.873, 5.227, 18.636], [7.374, 9.875, 15.35], [10.516, 1.998, 10.973], [1.99, 2.224, 22.79], [3.739, 1.078, 22.365], [0.686, 9.851, 15.018], [8.982, 7.48, 22.802], [1.696, 5.16, 16.656], [5.465, 9.418, 14.484], [7.145, 3.426, 17.177], [3.742, 10.322, 20.783], [7.236, 6.329, 22.371], [8.984, 3.666, 21.269], [3.982, 8.06, 17.124], [10.475, 0.262, 13.412], [10.369, 6.84, 17.596], [7.592, 6.21, 17.016], [7.235, 1.08, 22.369], [8.986, 8.915, 21.266], [2.182, 3.793, 19.04], [1.984, 5.032, 22.743], [8.99, 10.288, 22.734], [4.471, 4.498, 16.959], [5.163, 2.576, 17.264], [1.985, 8.913, 21.266], [5.445, 3.926, 19.159], [7.905, 0.646, 16.715], [5.629, 9.095, 19.155], [5.484, 2.229, 22.797], [5.485, 3.668, 21.269], [5.489, 8.914, 21.268], [1.98, 7.474, 22.796], [7.237, 10.325, 20.786], [0.231, 6.328, 22.372], [7.257, 10.452, 18.673], [10.341, 3.543, 12.871], [1.987, 3.666, 21.267], [3.733, 6.327, 22.374], [7.452, 0.822, 13.973], [8.984, 2.228, 22.796], [7.237, 5.073, 20.787], [10.568, 10.492, 18.754], [5.862, 1.306, 18.57], [2.799, 10.307, 14.548], [8.999, 6.552, 15.61], [9.131, 8.841, 15.145], [2.139, 6.28, 18.915], [2.6, 4.016, 13.931], [9.603, 4.587, 16.416], [0.546, 2.944, 17.429], [4.924, 1.085, 13.763], [9.011, 1.375, 18.775], [4.121, 4.182, 12.478], [8.956, 9.241, 19.103], [1.683, 8.228, 15.669], [0.879, 4.072, 15.138], [6.579, 8.777, 16.954]]}, "run_times": ["melt and quench of 2 cells with the learned potential PET-MAD, 64 runs (158 atoms): 2,570 to 5,644 s each on 4 vCPUs (AMD EPYC, Intel Xeon).", "r²SCAN relaxation, 128 runs (158 atoms): 248 to 4,506 s each on 16 vCPUs (AMD EPYC, Intel Xeon).", "HSE06 single point, 4 runs (158 atoms): 393 to 903 s each on 16 vCPUs (AMD EPYC, Intel Xeon)."]}